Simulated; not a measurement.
{"formula": "Sb", "space_group": "Pm-3m", "property": "phonon-limited electrical resistivity", "method": {"name": "An attempt at harmonic phonons and their coupling to the electrons by linear response in r²SCAN, without spin–orbit coupling, and then at the Boltzmann equation, whose result our own script scales to the converged plasma energy", "program": "dft", "known_error": "In our tests, several metals that have been made had an imaginary phonon in PBEsol, and of the 48 that didn't, three had one in r²SCAN."}, "notes": ["The second relaxation and the linear response have no dispersion forces.", "The remaining notes are on the crystal's structure and ground state.", "A measured crystal that otherwise matches it is reported with a distortion to a lower symmetry, which the calculated one lacks.", "A real form can lie above another if it is made at high pressure or temperature. DFT can also misrank two forms, as r²SCAN puts rutile above anatase, and hcp Co above bcc."], "caution": "Some of these results are doubtful; see the notes after them.", "values": {"resistivity_300K_microohm_cm": null}, "structure": {"cell": {"a": 3.072}, "sites": [["Sb", "1a", 0, 0, 0]], "relaxed_in": "r²SCAN+rVV10", "starting_structure": "a calculated one from the Materials Project"}, "measured": ["The measured resistivity is 39 μΩ cm, at 273 K, for the crystal whose published structure has space group R-3m (quoted by Wikipedia).", "A measured resistivity includes scattering by defects, and in a magnet by spins."], "ground_state": {"method": "r²SCAN+rVV10", "program": "dft", "energy_above_hull_meV_per_atom": 46, "magnetic_order": "none"}, "notes_on_the_results": {"notes": ["No value is given. In r²SCAN it has an imaginary harmonic phonon, of 15.7i meV at q = (0.5, 0.5, 0.5) in the reciprocal axes of the cell that is given. The crystal may distort, or be held by its atoms' own motion, or the functional may be wrong. Over the three modes of that frequency, Sb has 100% of the atoms' mean square displacement. Of the mean square motion between Sb and its nearest neighbours (Sb), 33% is along the bonds and the rest across them. There were 2 runs, in which the phonons' mesh, the k-points and the Fermi surface's mesh stood for supercells of the following widths. At 15, 46 and 117 Å, some phonons came out imaginary between the calculated wavevectors, and λ was 0.83. At 17, 52 and 140 Å, a calculated phonon was imaginary, at 15.7i meV. The last run that gave numbers is the one at 15, 46 and 117 Å.", "The run's numbers follow all the same. They may be far off.", "The DFT code relaxed the crystal again in r²SCAN, where its volume is 1.4% larger. Linear response gave its harmonic phonons and their coupling to the electrons, on a mesh that stands for a supercell 15 Å wide. The electrons' smearing of 0.4 eV, with which the phonons were calculated, can hide a weak charge-density wave. For the sums over the Fermi surface, the phonons and their coupling were interpolated onto a much denser mesh.", "By the Boltzmann equation, phonons give a perfect crystal 10.7 μΩ cm at 300 K.", "Carriers, in r²SCAN: a plasma energy of 10.69 eV, 0.47 states per eV per atom at the Fermi level, and a root mean square speed of 1.65 × 10⁶ m/s.", "Scattering: λ = 0.83, and λ_tr = 1.07 with each collision counted by how much it turns the current. Half of λ_tr comes from phonons under 11.2 meV. The lifetime, by Drude's formula, is 4.00 fs.", "In μΩ cm, the resistivity is 1207 λ_tr over the square of the plasma energy in eV, times 0.98 for how fully 300 K excites the phonons, and times 0.96 for the rest: the current favours the states that scatter least, and the bands change within kT of the Fermi level. With only the temperature and the phonons' excitation changed, as in Ziman's formula, it rises by 0.344% per K at 300 K, and falls to 2.21 μΩ cm at 77 K, where that formula errs high. Half of the resistivity at 77 K comes from phonons under 11.1 meV.", "The mean free path, weighted by the current, is 7.09 nm. A square wire 8 nm wide along an edge of the cubic cell would have 14.4 μΩ cm, if its walls scatter every electron diffusely. Wires in other directions may differ: in our two tests on cubic metals, they gave up to 7% more in NiAl, and about twice as much in ReO₃.", "By Drude's formula, the resistivity is scaled from the plasma energy on the Fermi surface's mesh to the converged one. The mean free path isn't scaled, and its change with the mesh isn't given. With an eighth of the points on the mesh for the Fermi surface, the resistivity comes out within 1%, and the wire's differs by 1%. The full mesh's density of states is within 3% of the converged one. These numbers are from the run at 15, 46 and 117 Å. The phonons were calculated directly at none of the wavevectors that would double the primitive cell, so an instability there could be missed. The usual correction of the interpolated phonons, from a finer mesh of k-points, couldn't be had, so they are interpolated plainly, which can put λ a fifth or more off.", "The remaining notes are on the crystal's structure and ground state.", "Another structure of this formula, a measured one (COD 9009655) in space group R-3m, whose strongest bonds, judged by their lengths, form layers, lies 45 meV per atom below the crystal."]}, "run_times": {"this_property": ["r²SCAN single point (1 atom, 500 k-points): 4 s on 4 vCPUs (AMD EPYC).", "r²SCAN relaxation, 2 runs (1 atom): 6 s (6,750 k-points, 3 steps) and 7 s (3,456 k-points, 5 steps) on 4 vCPUs (AMD EPYC).", "r²SCAN DFPT electron–phonon coupling with its ground state, Boltzmann resistivity and Eliashberg equations (1 atom, 15×15×15 k-mesh, 5×5×5 q-mesh, 38×38×38 fine k- and q-mesh): 65 s on 16 vCPUs (AMD EPYC).", "r²SCAN DFPT electron–phonon coupling with its ground state, Boltzmann resistivity and Eliashberg equations, stopped early after an imaginary phonon (1 atom, 3,456 k-points, 128-point q-mesh): 25 s on 16 vCPUs (AMD EPYC).", "Together these used 25 vCPU-minutes."]}}